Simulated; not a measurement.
{"subject": "cubic BN with Ge on 3.12% of the N sites (2.7×10²¹ cm⁻³)", "series": ["Dopants on 3.12% of the N sites of cubic BN (2.7×10²¹ cm⁻³)", "Ge on N in cubic BN"], "host": {"name": "cubic BN", "space_group": "F-43m", "conventional_vectors_ang": {"a": [3.61, 0.0, 0.0], "b": [0.0, 3.61, 0.0], "c": [0.0, 0.0, 3.61]}, "about": "Its lattice was relaxed beforehand in our DFT code, with r²SCAN.", "conduction_edge_at": "X", "valence_edge_at": "Γ"}, "cell": {"about": "One neutral dopant in a periodic cell with the undoped lattice, so the dopants form an ordered array, all of them substitutional, with no pairs, clusters or compensating defects. It doesn't show whether so much can be dissolved, or how much of it would be active in a real sample. In particular, one neutral dopant can't form a negative DX centre by taking another's electron.", "formula": "B32N31Ge", "nearest_dopants_apart_ang": 7.2, "vectors_ang": [[7.219, 0.0, 0.0], [0.0, 7.219, 0.0], [0.0, 0.0, 7.219]]}, "structure": {"method": "r²SCAN in VASP 6.6.1 (our patched build), on a k-mesh of 4×4×4, shifted off Γ, with our own optimiser. PBEsol first relaxed 6 starts with no symmetry in a cell of 64 atoms: the dopant on its site, with its neighbours moved out or in, with a bond broken in either of two ways, and shaken. r²SCAN then relaxed the lowest few there, each with the symmetry that it nearly had, and the best once more with no symmetry and a bond stretched. A form with less symmetry is taken only if it's lower by about 0.03 eV. In r²SCAN, a dopant whose valence differs from the replaced atom's began with a moment, and unless one is given lost it, or was lower without it. A hybrid's own relaxation, which wasn't run, might trap a carrier that this leaves free.", "site": "N site, beside 4 B", "point_group": "3m", "keeps_the_site's_symmetry": false, "dopant's_move_ang": 0.05, "bonds_ang": ["B 1.809", "B 1.809", "B 1.809", "B 1.908"], "moment_bohr_magnetons": 1.0, "the_replaced_atom's_bonds_ang": ["B 1.563", "B 1.563", "B 1.563", "B 1.563"], "atoms_near_the_dopant_ang": ["Ge 0.000 0.000 0.000", "B -1.007 1.008 1.115", "B -1.007 -1.115 -1.008", "B 1.115 1.008 -1.008", "B 1.102 -1.102 1.102", "N 0.041 1.818 -1.818", "N -1.818 -0.041 -1.818", "N -1.818 1.818 0.041", "N 0.029 -1.864 1.864", "N 1.864 -0.029 1.864", "N 1.864 -1.864 0.030", "N 0.022 1.834 1.900", "N 0.022 -1.900 -1.834", "N 1.900 -0.022 -1.834", "N 1.900 1.834 0.022", "N -1.834 -0.022 1.900", "N -1.834 -1.900 0.022", "B -0.875 0.875 -2.683", "B -0.875 2.683 -0.875", "B -2.683 0.875 -0.875", "B 0.937 2.687 0.937", "B 0.937 -0.937 -2.687", "B -2.687 -0.937 0.937", "B -0.886 -2.753 0.928", "B -0.886 -0.928 2.753", "B 0.928 0.886 2.753", "B 0.928 -2.753 -0.886", "B 2.753 0.886 0.928", "B 2.753 -0.928 -0.886", "N 0.030 -0.030 -3.577", "N 0.030 3.577 0.030", "N -3.577 -0.030 0.030"], "other_forms": [{"energy_over_it_eV": 0.15, "site": "N site, beside 4 B", "point_group": "-43m", "keeps_the_site's_symmetry": true, "dopant's_move_ang": 0.0, "bonds_ang": ["B 1.830", "B 1.830", "B 1.830", "B 1.830"], "moment_bohr_magnetons": 1.0}], "notes": ["Another site or form lies close, and the other methods might prefer it."]}, "lattice_strain": {"method": "r²SCAN in VASP 6.6.1 (our patched build): the doped cell's stress, less the undoped cell's and corrected for the plane waves' cutoff and the forces left on its atoms, over the host's stiffness. This is the strain that would free the cell, to first order, averaged over the dopant's orientations. It includes the free carriers' own effect. The bands below are at the undoped lattice, and the gap's further change is the undoped host's under this strain, in r²SCAN.", "known_error": "Against measured lattices, for 17 dopants in Si, Ge, diamond, GaAs, GaSb and two oxides, the median error in the strain over the dopants' density was 0.25 Å³, or 9%, with every sign right, which passed our check. In those oxides, Nb's in SrTiO₃ was 1% too large, and Sn's in In₂O₃ 37% too small. It has no layered host.", "mean_linear_strain_percent": 1.22, "linear_strain_over_the_dopants'_density_ang3": 4.59, "gap's_further_change_eV": -0.048}, "bands": {"method": "Each method is a self-consistent run in VASP 6.6.1 (our patched build) on the structure above, with a Gaussian smearing of 0.08 eV and no spin–orbit coupling. Our own script unfolds its orbitals by projecting them on the host's Bloch states. A doped cell's band edge is where most of the weight of the host's edge state has gone, so the dopant's own states may lie in the gap beyond it. Where the dopant splits degenerate states, an edge or valley is the mean of those that fold onto one k-point of the cell. Changes are from the same cell with no dopant, and an edge's own shift is against the mean potential at the cores of the host's atoms beyond the dopant's neighbours. A share on an atom is that of the weight within all the atoms' spheres. Carriers count as free where over half of their orbital (or 35%, if that gives a whole number of them) lies on the host's few states nearest the edge, or nearly all on its nearest dozen, and the edge itself holds some. Two filled orbitals that share one such state evenly count as one. The plane waves reach 430 eV, with the PAW files B_GW, Ge_d_GW and N_GW. Levels are from the doped cell's valence edge, and their ranges are over the k-points that were run. The dopant's own are the states with over a quarter of their weight on it, within the energies that were looked at.", "known_error": "Which of a dopant's carriers are bound, and its own levels, weren't checked against measurements, and one dopant in a cell can't be a mixture of charge states. Mo on 6.25% of In₂O₃'s In sites has no free electrons here in HSE06, though measured Mo-doped films have 2 to 5×10²⁰ cm⁻³. In our tests on F in ZnO and Al in Si, a cutoff of 620 eV with finer grids moved the meta-GGAs' change of gap, Fermi level and mass by at most 1%. For Al in 54 atoms of Si, a finer k-mesh moved HSE06's by 3%, 1% and under 1%. The array's shape matters. For 147 dopants in two shapes of cell, scaled to one concentration, r²SCAN's change of gap differed by a median of 0.012 eV (28% of it), and for one in ten by over 0.04 eV, or more than its own size.", "HSE06, a screened hybrid": {"k_mesh": "3×3×3, through Γ", "spin": "It was started with a moment, and the array's moments are all parallel. An edge's level is the two spins' mean.", "outcome": "It gives no free carriers.", "moment_bohr_magnetons": {"cell": 1.0, "in_the_dopant's_sphere": 0.3, "in_its_neighbours'": 0.28}, "undoped_gap_eV": 5.785, "gap_change_eV": 0.433, "conduction_edge": {"shift_eV": 0.019, "weight_kept_percent": 95, "on_the_dopant_percent": 4.1, "split_in_the_minority_spin_between": [{"shift_eV": -0.063, "weight_percent": 30}, {"shift_eV": 0.081, "weight_percent": 65}], "minority_spin_over_majority_eV": 0.031}, "valence_edge": {"shift_eV": -0.414, "weight_kept_percent": 72, "on_the_dopant_percent": 3.2, "split_in_the_majority_spin_between": [{"shift_eV": -0.472, "weight_percent": 23}, {"shift_eV": -0.431, "weight_percent": 50}, {"shift_eV": 1.705, "weight_percent": 9}, {"shift_eV": 1.843, "weight_percent": 14}], "minority_spin_over_majority_eV": 0.06}, "gap_between_the_cell's_filled_and_empty_bands_at_the_k_points_run_eV": 1.198, "valence_band_at_the_level_that_one_hole_for_each_dopant_would_reach": {"slope_over_the_undoped_band's": 0.84, "at_each_pair_of_k_points": [0.91, 0.87, 0.81, 0.81], "with_only_the_seven_nearest_put_down_to_the_array": 0.8, "with_the_array's_own_slowing": 0.66, "weight_kept_percent": 69, "on_the_dopant_percent": 1.6, "mostly_in_its_shell": "p", "on_the_replaced_atom_when_undoped_percent": 2.6}, "impurity_bands_in_the_gap": [{"spin": "majority", "mean_eV": 1.92, "range_eV": [1.55, 2.26], "filled_percent": 100, "on_the_dopant_percent": 33, "on_its_neighbours_percent": 28, "can_hold_electrons": 3}, {"spin": "minority", "mean_eV": 2.12, "range_eV": [1.91, 2.4], "filled_percent": 100, "on_the_dopant_percent": 35, "on_its_neighbours_percent": 29, "can_hold_electrons": 2}, {"spin": "minority", "mean_eV": 3.75, "range_eV": [3.59, 4.04], "filled_percent": 0, "on_the_dopant_percent": 36, "on_its_neighbours_percent": 30, "can_hold_electrons": 1}], "dopant's_own_levels": [{"shell": "p", "lies": "in the gap", "spin": "majority", "mean_eV": 1.92, "range_eV": [1.6, 2.26], "filled_percent": 100, "on_the_dopant_percent": 33}, {"shell": "p", "lies": "in the gap", "spin": "minority", "mean_eV": 2.11, "range_eV": [1.94, 2.4], "filled_percent": 100, "on_the_dopant_percent": 35}, {"shell": "p", "lies": "in the gap", "spin": "minority", "mean_eV": 3.75, "range_eV": [3.59, 4.04], "filled_percent": 0, "on_the_dopant_percent": 36}], "energies_looked_at_eV": [-1.1, 9.7], "notes": ["The cell's own gap is narrower than that between these edges, since other states lie between them."]}, "r²SCAN, a meta-GGA": {"k_mesh": "6×6×6, shifted off Γ", "spin": "It was started with a moment, and the array's moments are all parallel. An edge's level is the two spins' mean.", "outcome": "It gives no free carriers.", "moment_bohr_magnetons": {"cell": 1.0, "in_the_dopant's_sphere": 0.29, "in_its_neighbours'": 0.28}, "undoped_gap_eV": 4.99, "gap_change_eV": 0.432, "conduction_edge": {"shift_eV": 0.029, "weight_kept_percent": 95, "on_the_dopant_percent": 3.9, "split_in_the_minority_spin_between": [{"shift_eV": -0.06, "weight_percent": 31}, {"shift_eV": 0.097, "weight_percent": 65}], "minority_spin_over_majority_eV": 0.035}, "valence_edge": {"shift_eV": -0.403, "weight_kept_percent": 72, "on_the_dopant_percent": 3.4, "split_in_the_majority_spin_between": [{"shift_eV": -0.462, "weight_percent": 22}, {"shift_eV": -0.417, "weight_percent": 49}, {"shift_eV": 1.611, "weight_percent": 10}, {"shift_eV": 1.776, "weight_percent": 15}], "minority_spin_over_majority_eV": 0.056}, "gap_between_the_cell's_filled_and_empty_bands_at_the_k_points_run_eV": 0.408, "valence_band_at_the_level_that_one_hole_for_each_dopant_would_reach": {"slope_over_the_undoped_band's": 0.84, "at_each_pair_of_k_points": [0.9, 0.88, 0.81, 0.82], "with_only_the_seven_nearest_put_down_to_the_array": 0.8, "with_the_array's_own_slowing": 0.65, "weight_kept_percent": 68, "on_the_dopant_percent": 1.7, "mostly_in_its_shell": "p", "on_the_replaced_atom_when_undoped_percent": 2.6}, "impurity_bands_in_the_gap": [{"spin": "majority", "mean_eV": 1.62, "range_eV": [1.37, 2.01], "filled_percent": 100, "on_the_dopant_percent": 33, "on_its_neighbours_percent": 28, "can_hold_electrons": 1}, {"spin": "majority", "mean_eV": 1.94, "range_eV": [1.77, 2.18], "filled_percent": 100, "on_the_dopant_percent": 33, "on_its_neighbours_percent": 27, "can_hold_electrons": 2}, {"spin": "minority", "mean_eV": 2.02, "range_eV": [1.77, 2.3], "filled_percent": 100, "on_the_dopant_percent": 35, "on_its_neighbours_percent": 28, "can_hold_electrons": 2}, {"spin": "minority", "mean_eV": 2.99, "range_eV": [2.7, 3.27], "filled_percent": 0, "on_the_dopant_percent": 36, "on_its_neighbours_percent": 28, "can_hold_electrons": 1}], "dopant's_own_levels": [{"shell": "p", "lies": "in the gap", "spin": "majority", "mean_eV": 1.84, "range_eV": [1.37, 2.15], "filled_percent": 100, "on_the_dopant_percent": 33}, {"shell": "p", "lies": "in the gap", "spin": "minority", "mean_eV": 2.01, "range_eV": [1.77, 2.27], "filled_percent": 100, "on_the_dopant_percent": 35}, {"shell": "p", "lies": "in the gap", "spin": "minority", "mean_eV": 2.99, "range_eV": [2.7, 3.22], "filled_percent": 0, "on_the_dopant_percent": 36}], "energies_looked_at_eV": [-1.1, 8.9], "notes": ["The cell's own gap is narrower than that between these edges, since other states lie between them."]}, "TASK, a meta-GGA made for band gaps": {"k_mesh": "6×6×6, shifted off Γ", "spin": "It was started with a moment, and the array's moments are all parallel. An edge's level is the two spins' mean.", "outcome": "It gives no free carriers.", "moment_bohr_magnetons": {"cell": 1.0, "in_the_dopant's_sphere": 0.31, "in_its_neighbours'": 0.27}, "undoped_gap_eV": 5.444, "gap_change_eV": 0.433, "conduction_edge": {"shift_eV": 0.024, "weight_kept_percent": 95, "on_the_dopant_percent": 4.1, "split_in_the_minority_spin_between": [{"shift_eV": -0.083, "weight_percent": 31}, {"shift_eV": 0.108, "weight_percent": 65}], "minority_spin_over_majority_eV": 0.046}, "valence_edge": {"shift_eV": -0.409, "weight_kept_percent": 72, "on_the_dopant_percent": 3.4, "split_in_the_majority_spin_between": [{"shift_eV": -0.44, "weight_percent": 72}, {"shift_eV": 1.79, "weight_percent": 9}, {"shift_eV": 1.877, "weight_percent": 15}], "minority_spin_over_majority_eV": 0.062}, "gap_between_the_cell's_filled_and_empty_bands_at_the_k_points_run_eV": 0.448, "valence_band_at_the_level_that_one_hole_for_each_dopant_would_reach": {"slope_over_the_undoped_band's": 0.85, "at_each_pair_of_k_points": [0.9, 0.88, 0.82, 0.82], "with_only_the_seven_nearest_put_down_to_the_array": 0.8, "with_the_array's_own_slowing": 0.66, "weight_kept_percent": 68, "on_the_dopant_percent": 1.6, "mostly_in_its_shell": "p", "on_the_replaced_atom_when_undoped_percent": 2.7}, "impurity_bands_in_the_gap": [{"spin": "majority", "mean_eV": 1.75, "range_eV": [1.53, 2.2], "filled_percent": 100, "on_the_dopant_percent": 34, "on_its_neighbours_percent": 27, "can_hold_electrons": 1}, {"spin": "majority", "mean_eV": 2.06, "range_eV": [1.89, 2.29], "filled_percent": 100, "on_the_dopant_percent": 33, "on_its_neighbours_percent": 26, "can_hold_electrons": 2}, {"spin": "minority", "mean_eV": 2.15, "range_eV": [1.89, 2.44], "filled_percent": 100, "on_the_dopant_percent": 35, "on_its_neighbours_percent": 27, "can_hold_electrons": 2}, {"spin": "minority", "mean_eV": 3.19, "range_eV": [2.89, 3.48], "filled_percent": 0, "on_the_dopant_percent": 37, "on_its_neighbours_percent": 27, "can_hold_electrons": 1}], "dopant's_own_levels": [{"shell": "p", "lies": "in the gap", "spin": "majority", "mean_eV": 1.95, "range_eV": [1.53, 2.25], "filled_percent": 100, "on_the_dopant_percent": 34}, {"shell": "p", "lies": "in the gap", "spin": "minority", "mean_eV": 2.15, "range_eV": [1.89, 2.41], "filled_percent": 100, "on_the_dopant_percent": 35}, {"shell": "p", "lies": "in the gap", "spin": "minority", "mean_eV": 3.19, "range_eV": [2.89, 3.44], "filled_percent": 0, "on_the_dopant_percent": 37}], "energies_looked_at_eV": [-1.1, 9.4], "notes": ["The cell's own gap is narrower than that between these edges, since other states lie between them."]}, "LAK, a meta-GGA made for gaps and bonding": {"k_mesh": "6×6×6, shifted off Γ", "spin": "It was started with a moment, and the array's moments are all parallel. An edge's level is the two spins' mean.", "outcome": "It gives no free carriers.", "moment_bohr_magnetons": {"cell": 1.0, "in_the_dopant's_sphere": 0.33, "in_its_neighbours'": 0.27}, "undoped_gap_eV": 5.528, "gap_change_eV": 0.412, "conduction_edge": {"shift_eV": 0.005, "weight_kept_percent": 95, "on_the_dopant_percent": 3.9, "split_in_the_minority_spin_between": [{"shift_eV": -0.089, "weight_percent": 31}, {"shift_eV": 0.082, "weight_percent": 65}], "minority_spin_over_majority_eV": 0.045}, "valence_edge": {"shift_eV": -0.408, "weight_kept_percent": 72, "on_the_dopant_percent": 3.4, "split_in_the_majority_spin_between": [{"shift_eV": -0.477, "weight_percent": 22}, {"shift_eV": -0.424, "weight_percent": 49}, {"shift_eV": 1.607, "weight_percent": 10}, {"shift_eV": 1.825, "weight_percent": 15}], "minority_spin_over_majority_eV": 0.065}, "gap_between_the_cell's_filled_and_empty_bands_at_the_k_points_run_eV": 0.599, "valence_band_at_the_level_that_one_hole_for_each_dopant_would_reach": {"slope_over_the_undoped_band's": 0.83, "at_each_pair_of_k_points": [0.9, 0.87, 0.8, 0.8], "with_only_the_seven_nearest_put_down_to_the_array": 0.79, "with_the_array's_own_slowing": 0.64, "weight_kept_percent": 68, "on_the_dopant_percent": 1.7, "mostly_in_its_shell": "p", "on_the_replaced_atom_when_undoped_percent": 2.6}, "impurity_bands_in_the_gap": [{"spin": "majority", "mean_eV": 1.64, "range_eV": [1.38, 2.01], "filled_percent": 100, "on_the_dopant_percent": 32, "on_its_neighbours_percent": 28, "can_hold_electrons": 1}, {"spin": "majority", "mean_eV": 1.99, "range_eV": [1.81, 2.23], "filled_percent": 100, "on_the_dopant_percent": 34, "on_its_neighbours_percent": 27, "can_hold_electrons": 2}, {"spin": "minority", "mean_eV": 2.1, "range_eV": [1.86, 2.37], "filled_percent": 100, "on_the_dopant_percent": 35, "on_its_neighbours_percent": 29, "can_hold_electrons": 2}, {"spin": "minority", "mean_eV": 3.24, "range_eV": [2.97, 3.51], "filled_percent": 0, "on_the_dopant_percent": 35, "on_its_neighbours_percent": 30, "can_hold_electrons": 1}], "dopant's_own_levels": [{"shell": "p", "lies": "in the gap", "spin": "majority", "mean_eV": 1.88, "range_eV": [1.38, 2.2], "filled_percent": 100, "on_the_dopant_percent": 33}, {"shell": "p", "lies": "in the gap", "spin": "minority", "mean_eV": 2.1, "range_eV": [1.86, 2.34], "filled_percent": 100, "on_the_dopant_percent": 35}, {"shell": "p", "lies": "in the gap", "spin": "minority", "mean_eV": 3.24, "range_eV": [2.97, 3.46], "filled_percent": 0, "on_the_dopant_percent": 35}], "energies_looked_at_eV": [-1.1, 9.4], "notes": ["The cell's own gap is narrower than that between these edges, since other states lie between them."]}, "agreement": "The methods agree on the number of free carriers. At the undoped lattice the gap widens in HSE06, r²SCAN, TASK and LAK."}, "run_times": ["PBEsol relaxation of a doped cell in VASP, 6 runs (64 atoms): 102 to 173 s each on 8 vCPUs (AMD EPYC).", "r²SCAN relaxation of a doped cell in VASP (64 atoms): 510 s on 8 vCPUs (AMD EPYC).", "r²SCAN relaxation of a doped cell in VASP (64 atoms): 2,097 s on 32 vCPUs (Intel Xeon).", "r²SCAN relaxation of a doped cell in VASP (64 atoms): 138 s on 16 vCPUs (Intel Xeon).", "r²SCAN stress of the doped cell in VASP (64 atoms): 616 s on 16 vCPUs (AMD EPYC).", "r²SCAN stress of the undoped cell in VASP (64 atoms): 207 s on 16 vCPUs (AMD EPYC).", "r²SCAN bands of the doped cell in VASP (64 atoms): 651 s on 32 vCPUs (AMD EPYC).", "r²SCAN bands of the undoped cell in VASP (64 atoms): 149 s on 16 vCPUs (AMD EPYC).", "TASK bands of the doped cell in VASP (64 atoms): 604 s on 32 vCPUs (AMD EPYC).", "TASK bands of the undoped cell in VASP (64 atoms): 167 s on 16 vCPUs (Intel Xeon).", "LAK bands of the doped cell in VASP (64 atoms): 840 s on 32 vCPUs (AMD EPYC).", "LAK bands of the undoped cell in VASP (64 atoms): 149 s on 16 vCPUs (AMD EPYC).", "HSE06 bands of the doped cell in VASP (64 atoms): 5,482 s on 32 vCPUs (AMD EPYC).", "HSE06 bands of the undoped cell in VASP (64 atoms): 1,611 s on 32 vCPUs (AMD EPYC)."]}